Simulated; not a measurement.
{"title": "A matched pair for the selective deposition of HfO₂: HfCl₄, with thiophene as the inhibitor, on Cu(111) and on HfO₂", "precursor": "HfCl₄ [hafnium tetrachloride]", "inhibitor": "thiophene", "co-reactant": "H₂O [water]", "series": ["Selective deposition: HfCl₄ [hafnium tetrachloride], after each inhibitor, on two surfaces. The first is bare Cu(111), and the second is amorphous HfO₂ with 6.7 OH per nm²"], "method": "Plane-wave PAW DFT, on periodic slabs. Learned potentials quenched any glass and proposed the poses and paths, and r²SCAN+rVV10 refined the lowest, so it gives the structures, bond lengths and charges. The other functionals' energies are single points on those structures, with hybrids only where the slab has a gap. A lower pose or path may exist, and only a few sorts of first reaction were searched. On a layer those were up to three sorts at what is left of the surface, and one attack on the inhibitor.", "known_errors": "Such calculations failed our test of whether they predict a measured selectivity. A kinetic rule, which we fixed beforehand, turned their energies into a call of growth on one surface, on the other, or with no selectivity. It was right for 22 of 50 published cases (44%), where always saying “no selectivity” is right for 25. Of the 25 selective cases it got 6 and had 3 backwards, and it called 9 of the other 25 selective. Where all the functionals agreed it was right for 19 of 38. On 24 further cases it got 11, as does that same guess. This tests the slabs, the energies and that rule together, and says nothing of any one energy's accuracy. The simpler comparisons of rates that are given here weren't tested themselves, and neither they nor the methods' agreement should be read as a forecast of whether or where a film grows. Each surface is one small, ideal patch, which is taken to stay as it is. A rate is that of the most reactive site that was found, however scarce, so a face with few such sites can seem as reactive as one with many. Steps, grain boundaries, dirt, later reactions, the precursor's decomposition in the gas and the growth of nuclei are left out, so a ratio of first steps' rates isn't a film's selectivity. This method's transition states missed our check against measurements: r²SCAN+rVV10 put 18 of 19, mostly of small molecules on silicon and metals, lower against the gas than experiments do, and was off by 0.38 eV on average (76% of their mean size, or 3.7 decades in a rate at 250 °C), and rev-vdW-DF2 by 0.30 eV (59%). A second check judged r²SCAN+rVV10's mean errors by pass marks that we fixed beforehand. Its measurements are mostly of small molecules, and its desorptions mostly of weakly bound ones, near 200 K. The 55 free-energy barriers to desorption from metals were 22% off, mostly too high, which passes, but is no better than guessing one value for all (rev-vdW-DF2 was 30% off, mostly too low, and misses). Without Au and Ag r²SCAN+rVV10's error is 32%, which would miss. The 31 on bare oxides and graphite were 18% off, which passes (rev-vdW-DF2 was 29% off, and misses). The 20 prefactors of desorption were 1.5 decades off, mostly too high, which only just passes, but is no better than guessing one value for all. The 16 free-energy barriers to a first reaction on metals were 26% off, mostly too low, which misses (rev-vdW-DF2 was 26% off, mostly too low, and misses). The 14 free-energy barriers to a layer's decomposition on metals were 51% off, mostly too high, which misses, and is no better than guessing one value for all (rev-vdW-DF2 was 50% off, and misses). The worst was four times too high, in a perfect layer that left its fragments no free site, and 3 more layers gave no value. The 10 chances that a precursor reacts at a collision were 4.2 decades off, too high in 8, which misses, and is no better than guessing one value for all (rev-vdW-DF2 was 4.0 decades off, too high in 8, and misses). About half of those references are our estimates from the dose that saturates a face, whereas the calculation is for its best site. The 12 chances that H₂ or CH₄ reacts at a collision with a metal were 1.6 decades off, too high in 12, which passes (rev-vdW-DF2 was 1.0 decades off, too high in 10, and passes). The 43 full layers' densities were 27% off, which misses. On metals the outcome was right for 42 of 43 molecules that react on heating, and 18 of 27 that leave whole, which misses. Another 5 of its slowest cases hadn't ended. No rate was checked for a precursor of Mo, Ru or Hf, on a native oxide, or for any precursor on a layer.", "definitions": "Energies are electronic ones, in eV, with no zero-point term. A binding energy, a top and a reaction energy count from the surface and the molecule apart, and are negative where they lie lower. A reaction's top is its highest saddle, or what stands in for one, and its products may lie higher still. Its barrier is that top above the whole molecule's bound state, as it's given. No barrier was searched between that state and the gas or a path's start, so the desorption barrier is taken as the binding's size. A reaction's values are those of the site where its path was followed, and its product may lie lower at another. A table of the fastest reaction's rates takes each method's own fastest at each temperature. But on a layer each reaction's way in from the gas was followed too, and gives the top where it's the harder step. A layer's loss counts from the intact layer, with any co-reactant apart. It's that of one of the better-held molecules, so a weaker one may go sooner, and the last ones later. A method that has no value for it is given r²SCAN+rVV10's in the fates. Those and the uptakes are a freshly dosed layer's, before any co-reactant. A star marks what is bound to the surface, and ·H a molecule or ligand that has taken up a hydrogen.", "rates": {"about": "Rates are by transition-state theory, from each named method's energies on r²SCAN+rVV10's structures, with a value for each temperature. The spread is the range of the methods' logarithms. rev-vdW-DF2 and optB88-vdW are close kin, so their agreement shows little. Gases are ideal, with their translation, rigid rotation, symmetry number and spin. Calculated vibrations are r²SCAN+rVV10's harmonic ones, of the whole molecule and of the surface's light atoms that it engages. A small imaginary one counts as real, and any under 50 cm⁻¹ is raised to that. Vibrations from the clean face are r²SCAN+rVV10's harmonic ones for the same sort of state without the inhibitor, so they leave out any entropy that crowding takes. Estimated vibrations come from a rule of ours, which turns a gas's rigid motions into soft vibrations and is fitted to calculated ones, so their prefactors are only typical ones. On 919 calculated states, most of them outside that fit, it misses the free energy's thermal part by 12% on average (about 13-fold in a rate at 280 °C), and by far more with bulky ligands, so it's shifted to match a like calculated state where there is one. Every site is taken to cover 0.2 nm², to match the calculated one, to ignore its neighbours and to trap each molecule that strikes it while it's empty. Desorption follows from that by detailed balance. “At once” marks a constant over kT/h, about 10¹³ s⁻¹, where this theory fails and no spread is given. A reaction's rate is how fast an unreacted site is converted for good, if that were its only reaction. A product can fall back until its by-product leaves, or until a further step uses it up, which is assumed to take a second. Only the time that a site spends unreacted is counted, so a rate can exceed that step's. A layer's group that leaves as a molecule counts as lost only once it's in the gas. An H atom that splits off an arriving molecule on a metal is assumed not to return. The rate includes the wait for a molecule, so it can't exceed the collisions, and methods that all reach that limit may still differ on the barrier. Tunnelling, other conformers and a weakly bound molecule's free gliding are left out, so the spread isn't the whole error. These are single steps on an ideal face, and not rates of growth.", "celsius": [150, 250, 350], "pressures_Pa": {"precursor": 10, "inhibitor": 100, "co-reactant": 100}}, "surfaces": {"Cu(111)": {"is": "bare Cu(111)", "work_function_eV": {"r²SCAN+rVV10": 4.93}}, "HfO₂": {"is": "amorphous HfO₂ with 6.7 OH per nm²", "note": "This is one patch of 1.2 nm² of one glass, whose sites differ from each other and from other patches'.", "slab's_band_edges_from_the_vacuum_eV": {"r²SCAN+rVV10": {"highest_filled": -5.69, "lowest_empty": -1.4}, "HSE06-D3(BJ)": {"highest_filled": -6.39, "lowest_empty": -1.07}}}}, "precursor_on_the_clean_surfaces": {"Cu(111)": {"cell": "0.88 nm², 64 atoms before the gas, 4×4 k-points and 510 eV", "whole_molecule": {"held_by": "4 bonds between its Hf and the face's Cu and 3 bonds between its Cl and the face's Cu", "shortest_distances_Å": {"its Hf to the face's Cu": 2.51, "its Cl to the face's Cu": 2.43}, "its_most_stretched_bond": "Hf–Cl, by 8%", "bader_charge_of_the_bound_molecule_e": -0.3, "binding_energy_eV": {"r²SCAN+rVV10": -1.24, "rev-vdW-DF2": -0.72, "optB88-vdW": -0.78, "spread": "0.52 eV (42%)"}, "vibrations": "calculated", "desorption": {"log10_prefactor_per_second_at_250_C": 16.5, "log10_rate_constant_per_second": {"r²SCAN+rVV10": [3.0, 5.6, 7.4], "rev-vdW-DF2": [9.2, 10.6, 11.6], "optB88-vdW": [8.5, 10.1, 11.1], "spread": [6.2, 5.0, 4.2]}}}, "fastest_reaction_by_r²SCAN+rVV10_at_250_C": {"equation": "HfCl₄ → HfCl₃* + Cl*", "doubts": ["Some of these results are doubtful; see the notes after them."], "sort": "scission of its Hf–Cl bond", "lengths_at_its_top_Å": {"Hf–Cl, parting": 2.95}, "bader_charge_of_the_gas's_atoms_at_its_end_e": -0.21, "barrier_eV": {"r²SCAN+rVV10": 0.13, "rev-vdW-DF2": 0.08, "optB88-vdW": 0.08, "spread": "0.05 eV (38%)"}, "top_eV": {"r²SCAN+rVV10": -1.11, "rev-vdW-DF2": -0.64, "optB88-vdW": -0.7, "spread": "0.47 eV (42%)"}, "reaction_energy_eV": {"r²SCAN+rVV10": -1.19, "rev-vdW-DF2": -0.71, "optB88-vdW": -0.77, "spread": "0.48 eV (40%)"}, "vibrations": "calculated", "log10_prefactor_per_second_at_250_C": 12.8, "notes_on_the_results": {"doubts": ["By r²SCAN+rVV10 at 250 °C its product mostly falls back, so its rate rests on the assumed further step, and would be higher if that is quicker, as when its parts move apart on the metal or one of them desorbs."]}}, "log10_rate_of_the_fastest_reaction_per_site_per_second": {"r²SCAN+rVV10": [0.0, -1.4, -3.1], "rev-vdW-DF2": [-4.6, -6.1, -7.0], "optB88-vdW": [-3.9, -5.5, -6.5], "spread": [4.6, 4.7, 3.9]}}, "HfO₂": {"cell": "1.19 nm², 105 atoms before the gas, 1×1 k-points and 540 eV", "whole_molecule": {"held_by": "2 bonds between its Hf and the face's O, 1 bond between its Cl and the face's Hf and 2 hydrogen bonds between its Cl and the face's H", "shortest_distances_Å": {"its Hf to the face's O": 2.13, "its Cl to the face's Hf": 2.75, "its Cl to the face's H": 2.24}, "its_most_stretched_bond": "Hf–Cl, by 9%", "bader_charge_of_the_bound_molecule_e": -0.12, "binding_energy_eV": {"r²SCAN+rVV10": -2.85, "rev-vdW-DF2": -2.36, "optB88-vdW": -2.59, "HSE06-D3(BJ)": -3.03, "ωB97M-V": -3.01, "spread": "0.67 eV (24%)"}, "vibrations": "calculated", "desorption": {"log10_prefactor_per_second_at_250_C": 17.6, "log10_rate_constant_per_second": {"r²SCAN+rVV10": [-15.0, -8.7, -4.5], "rev-vdW-DF2": [-9.2, -4.1, -0.6], "optB88-vdW": [-11.9, -6.3, -2.5], "HSE06-D3(BJ)": [-17.2, -10.5, -6.0], "ωB97M-V": [-16.9, -10.3, -5.9], "spread": [8.0, 6.4, 5.4]}}}, "fastest_reaction_by_r²SCAN+rVV10_at_250_C": {"equation": "O–H* + HfCl₄ → O–HfCl₃* + HCl", "sort": "exchange of its Cl with the face's O–H", "lengths_at_its_top_Å": {"O–H, parting": 1.39, "H–Cl, forming": 1.43, "Hf–O, forming": 1.88}, "barrier_eV": {"r²SCAN+rVV10": 1.2, "rev-vdW-DF2": 1.05, "optB88-vdW": 1.1, "HSE06-D3(BJ)": 1.26, "ωB97M-V": 1.41, "spread": "0.36 eV (30%)"}, "top_eV": {"r²SCAN+rVV10": -1.64, "rev-vdW-DF2": -1.31, "optB88-vdW": -1.49, "HSE06-D3(BJ)": -1.77, "ωB97M-V": -1.6, "spread": "0.46 eV (28%)"}, "reaction_energy_with_the_by_product_in_the_gas_eV": {"r²SCAN+rVV10": -1.53, "rev-vdW-DF2": -1.23, "optB88-vdW": -1.38, "HSE06-D3(BJ)": -1.68, "ωB97M-V": -1.65, "spread": "0.45 eV (29%)"}, "desorption_barrier_of_the_by_product_eV": {"r²SCAN+rVV10": 0.39, "rev-vdW-DF2": 0.37, "optB88-vdW": 0.41, "HSE06-D3(BJ)": 0.42, "ωB97M-V": 0.34, "spread": "0.08 eV (21%)"}, "vibrations": "calculated", "log10_prefactor_per_second_at_250_C": 12.5}, "log10_rate_of_the_fastest_reaction_per_site_per_second": {"r²SCAN+rVV10": [-0.6, 1.9, 3.5], "rev-vdW-DF2": [1.3, 3.3, 4.0], "optB88-vdW": [0.7, 2.9, 3.9], "HSE06-D3(BJ)": [-1.3, 1.3, 3.1], "ωB97M-V": [-1.5, 0.0, 2.0], "spread": [2.8, 3.3, 2.0]}, "other_reactions": [{"equation": "HfCl₄ → HfCl₃* + Cl*", "r²SCAN+rVV10": {"top_eV": -2.27, "reaction_energy_eV": -2.65}, "notes_on_the_results": {"doubts": ["At 250 °C its product mostly falls back."]}}]}}, "inhibitor_on_the_clean_surfaces": {"Cu(111)": {"cell": "0.88 nm², 64 atoms before the gas, 4×4 k-points and 510 eV", "whole_molecule": {"held_by": "1 bond between its S and the face's Cu", "shortest_distances_Å": {"its S to the face's Cu": 2.48}, "bader_charge_of_the_bound_molecule_e": 0.05, "binding_energy_eV": {"r²SCAN+rVV10": -0.84, "rev-vdW-DF2": -0.59, "optB88-vdW": -0.64, "spread": "0.25 eV (30%)"}, "vibrations": "calculated", "desorption": {"log10_prefactor_per_second_at_250_C": 15.8, "log10_rate_constant_per_second": {"r²SCAN+rVV10": [7.0, 8.7, 9.8], "rev-vdW-DF2": [10.0, 11.1, 11.9], "optB88-vdW": [9.4, 10.6, 11.4], "spread": [3.0, 2.4, 2.1]}}}, "fastest_reaction_by_r²SCAN+rVV10_at_250_C": {"equation": "thiophene → C₄H₃S* + H*, by C–H scission", "doubts": ["Some of these results are doubtful; see the notes after them."], "sort": "scission of one of its C–H bonds", "lengths_at_its_top_Å": {"C–H, parting": 1.62}, "bader_charge_of_the_gas's_atoms_at_its_end_e": -0.73, "barrier_eV": {"r²SCAN+rVV10": 1.25, "rev-vdW-DF2": 1.35, "optB88-vdW": 1.48, "spread": "0.23 eV (18%)"}, "top_eV": {"r²SCAN+rVV10": 0.41, "rev-vdW-DF2": 0.76, "optB88-vdW": 0.84, "spread": "0.43 eV (105%)"}, "reaction_energy_eV": {"r²SCAN+rVV10": -0.59, "rev-vdW-DF2": -0.13, "optB88-vdW": -0.09, "spread": "0.50 eV (85%)"}, "vibrations": "calculated", "log10_prefactor_per_second_at_250_C": 12.6, "notes_on_the_results": {"doubts": ["By r²SCAN+rVV10 at 250 °C its H could return within a second, so its rate holds only if that H is carried off.", "Its reaction energy is that of a lower form of the product, to which no way was calculated."]}}, "log10_rate_of_the_fastest_reaction_per_site_per_second": {"r²SCAN+rVV10": [-1.5, -1.2, -0.7], "rev-vdW-DF2": [-6.1, -4.6, -3.5], "optB88-vdW": [-7.1, -5.4, -4.2], "spread": [5.6, 4.2, 3.5]}, "other_reactions": [{"equation": "thiophene → C₄H₄S*, with its ring open", "r²SCAN+rVV10": {"top_eV": -0.26, "reaction_energy_eV": -0.92}, "notes_on_the_results": {"doubts": ["At 250 °C its product mostly falls back."]}}]}, "HfO₂": {"cell": "1.19 nm², 105 atoms before the gas, 1×1 k-points and 540 eV", "whole_molecule": {"held_by": "no bond or hydrogen bond, going by distances", "shortest_distances_Å": {"its S to the face's Hf": 3.26}, "bader_charge_of_the_bound_molecule_e": 0.01, "binding_energy_eV": {"r²SCAN+rVV10": -0.78, "rev-vdW-DF2": -0.63, "optB88-vdW": -0.83, "HSE06-D3(BJ)": -0.97, "ωB97M-V": -0.86, "spread": "0.34 eV (44%)"}, "vibrations": "calculated", "desorption": {"log10_prefactor_per_second_at_250_C": 15.9, "log10_rate_constant_per_second": {"r²SCAN+rVV10": [7.9, 9.4, 10.4], "rev-vdW-DF2": [9.6, 10.9, 11.7], "optB88-vdW": [7.3, 9.0, 10.1], "HSE06-D3(BJ)": [5.7, 7.6, 9.0], "ωB97M-V": [6.9, 8.6, 9.8], "spread": [3.9, 3.3, 2.7]}}}, "reactions": "None was found, of the sorts that are searched."}}, "inhibitor_layers": {"Cu(111)": {"form": "a layer of C₄H₃S from thiophene, held by C–Cu and S–Cu bonds (thiophene → C₄H₃S* + ½ H₂)", "molecules_in_the_cell": 7, "molecules_per_nm2": 4.7, "height_Å": 5.0, "bonds_to_the_face": {"C–Cu": {"for_each_molecule": 2.0, "mean_Å": 2.07}, "S–Cu": {"for_each_molecule": 0.4, "mean_Å": 2.66}}, "share_of_the_face_hidden_from_above": 0.95, "widest_opening_from_above_Å": 0.8, "widest_opening_with_one_missing_Å": 2.0, "energy_of_adding_the_first_eV": {"r²SCAN+rVV10": -0.26, "rev-vdW-DF2": 0.07, "optB88-vdW": 0.07, "spread": "0.33 eV (127%)"}, "loss_by_H₂O": {"equation": "C₄H₃S* + H₂O → thiophene + OH*", "doubts": ["Some of these results are doubtful; see the notes after them."], "top_eV": {"r²SCAN+rVV10": 0.59, "rev-vdW-DF2": 0.71, "optB88-vdW": 0.67, "spread": "0.12 eV (20%)"}, "reaction_energy_with_the_by_product_in_the_gas_eV": {"r²SCAN+rVV10": -0.14, "rev-vdW-DF2": -0.09, "optB88-vdW": -0.09, "spread": "0.05 eV (36%)"}, "vibrations": "calculated", "log10_rate_per_molecule_per_second": {"r²SCAN+rVV10": [-4.7, -3.5, -2.6], "rev-vdW-DF2": [-6.1, -4.6, -3.6], "optB88-vdW": [-5.6, -4.2, -3.2], "spread": [1.4, 1.1, 1.0]}, "notes_on_the_results": {"doubts": ["A stretch of its way has no located saddle, and a higher one may lie there.", "Bonds changed as its surface was relaxed, so that may differ from its description.", "This is of H₂O's binding. The face has rearranged under the bound molecule, in that 2 of its Cu–C and 1 of its Cu–S bonds parted. The binding includes that, and no barrier to it was searched for.", "The layer is crowded, in that its weakest molecule gains 0.3 eV less than a lone one in r²SCAN+rVV10. Any one molecule's loss can relieve that, so a fast loss may only thin the layer."]}}, "notes_on_the_results": {"doubts": ["At 200 °C, with the inhibitor at 100 Pa and what it gives off at 0.1 Pa, this layer's free energy is about 1.5 eV a cell above that of the clean face, by r²SCAN+rVV10 and a lone molecule's thermal terms. So it would fill only with more of the inhibitor, or less of that gas."]}}, "HfO₂": {"no_layer": "No layer was built, since by r²SCAN+rVV10 the whole molecule leaves within a second even at 100 °C, and no reaction that was found would leave a lasting product within an hour at 1 kPa and up to 400 °C."}}, "precursor_on_a_full_layer": {"Cu(111)": {"note": "These take the layer as given, though r²SCAN+rVV10 doesn't show it to stay at 250 or 350 °C.", "cell": "1.48 nm², with 164 atoms in the slab and its layer, 2×2 k-points and a cutoff of 510 eV", "not_searched": ["The products of an attack at the S that anchors the inhibitor, with a ligand going to the face's Cu didn't keep their bonds as DFT relaxed them."], "whole_molecule": {"held_by": "bonding of its Hf to an inhibitor's C", "shortest_distances_Å": {"its Hf to an inhibitor's C": 2.85}, "height_of_its_Hf_above_the_undisturbed_layer's_highest_heavy_atom_Å": 2.0, "bader_charge_of_the_bound_molecule_e": -0.08, "binding_energy_eV": {"r²SCAN+rVV10": -0.55, "rev-vdW-DF2": -0.34, "optB88-vdW": -0.5, "spread": "0.21 eV (38%)"}, "vibrations": "estimated", "desorption": {"log10_prefactor_per_second_at_250_C": 16.8, "log10_rate_constant_per_second": {"r²SCAN+rVV10": [11.1, 12.2, 12.9], "rev-vdW-DF2": ["at once", "at once", "at once"], "optB88-vdW": [11.6, 12.6, "at once"]}}}, "fastest_reaction_by_r²SCAN+rVV10_at_250_C": {"equation": "HfCl₄ → HfCl₃* + Cl*", "doubts": ["Some of these results are doubtful; see the notes after them."], "sort": "scission of its Hf–Cl bond", "lengths_at_its_top_Å": {"Hf–Cl, parting": 3.69}, "barrier_eV": {"r²SCAN+rVV10": 1.25, "rev-vdW-DF2": 1.27, "optB88-vdW": 1.25, "spread": "0.02 eV (2%)"}, "top_eV": {"r²SCAN+rVV10": 0.7, "rev-vdW-DF2": 0.93, "optB88-vdW": 0.74, "spread": "0.23 eV (33%)"}, "reaction_energy_eV": {"r²SCAN+rVV10": 0.59, "rev-vdW-DF2": 0.89, "optB88-vdW": 0.78, "spread": "0.30 eV (51%)"}, "vibrations": "from the clean face and estimated", "log10_prefactor_per_second_at_250_C": 13.1, "notes_on_the_results": {"doubts": ["By r²SCAN+rVV10 at 250 °C its product mostly falls back, so its rate rests on the assumed further step, and would be higher if that is quicker.", "The search moved inhibitors by up to 2.5 Å across the face, and the energies include that. No barrier to those moves was calculated, so the layer may block more than this shows."]}}, "log10_rate_of_the_fastest_reaction_per_site_per_second": {"r²SCAN+rVV10": [-20.1, -18.6, -17.5], "rev-vdW-DF2": [-23.7, -21.5, -20.0], "optB88-vdW": [-22.4, -20.4, -19.1], "spread": [3.6, 2.9, 2.5]}}}, "precursor_on_a_layer_with_one_molecule_missing": {"Cu(111)": {"note": "These take the layer as given, though r²SCAN+rVV10 doesn't show it to stay at 250 or 350 °C.", "cell": "1.48 nm², with 156 atoms in the slab and its layer, 2×2 k-points and a cutoff of 510 eV", "doubts": ["Some of these results are doubtful; see the notes after them."], "not_searched": ["The products of an attack at the S that anchors the inhibitor, with a ligand going to the face's Cu didn't keep their bonds as DFT relaxed them."], "whole_molecule": {"held_by": "bonding of its Hf to an inhibitor's S, bonding of its Hf to an inhibitor's C and bonding of its Cl to the face's Cu", "shortest_distances_Å": {"its Hf to an inhibitor's C": 2.53, "its Hf to an inhibitor's S": 2.69}, "height_of_its_Hf_above_the_undisturbed_layer's_highest_heavy_atom_Å": -0.4, "bader_charge_of_the_bound_molecule_e": -0.26, "binding_energy_eV": {"r²SCAN+rVV10": -0.61, "rev-vdW-DF2": -0.3, "optB88-vdW": -0.43, "spread": "0.31 eV (51%)"}, "vibrations": "estimated", "desorption": {"log10_prefactor_per_second_at_250_C": 16.8, "log10_rate_constant_per_second": {"r²SCAN+rVV10": [10.3, 11.5, 12.4], "rev-vdW-DF2": ["at once", "at once", "at once"], "optB88-vdW": [12.5, "at once", "at once"]}}}, "fastest_reaction_by_r²SCAN+rVV10_at_250_C": {"equation": "HfCl₄ → HfCl₃* + Cl*", "doubts": ["Some of these results are doubtful; see the notes after them."], "sort": "scission of its Hf–Cl bond", "lengths_at_its_top_Å": {"Hf–Cl, parting": 3.21}, "barrier_eV": {"r²SCAN+rVV10": 0.18, "rev-vdW-DF2": 0.13, "optB88-vdW": 0.1, "spread": "0.08 eV (44%)"}, "top_eV": {"r²SCAN+rVV10": -0.43, "rev-vdW-DF2": -0.17, "optB88-vdW": -0.33, "spread": "0.26 eV (60%)"}, "reaction_energy_eV": {"r²SCAN+rVV10": -0.48, "rev-vdW-DF2": -0.2, "optB88-vdW": -0.36, "spread": "0.28 eV (58%)"}, "vibrations": "from the clean face and estimated", "log10_prefactor_per_second_at_250_C": 13.1, "notes_on_the_results": {"doubts": ["By r²SCAN+rVV10 at 250 °C its product mostly falls back, so its rate rests on the assumed further step, and would be higher if that is quicker, as when its parts move apart on the metal or one of them desorbs.", "Its saddle wasn't followed down to the reactants and the products.", "The search moved inhibitors by up to 3.3 Å across the face, and the energies include that. No barrier to those moves was calculated, so the layer may block more than this shows."]}}, "log10_rate_of_the_fastest_reaction_per_site_per_second": {"r²SCAN+rVV10": [-7.4, -8.3, -8.9], "rev-vdW-DF2": [-10.7, -11.0, -11.1], "optB88-vdW": [-8.8, -9.5, -9.9], "spread": [3.3, 2.7, 2.2]}, "notes_on_the_results": {"doubts": ["The search moved inhibitors by up to 3.3 Å across the face, and the energies include that. No barrier to those moves was calculated, so the layer may block more than this shows."]}}}, "comparison": {"about": "These are calculated steps on ideal slabs, and no forecast of whether or where a film grows, even where the methods agree. A rule that we built on such steps called 22 of 50 published cases of selective deposition rightly (44%), where always saying “no selectivity” gets 25. What follows comes from the same states as the rates above. The precursor's uptake is how often an empty site gains it for at least a second. Where the bound molecule stays that long, every collision is assumed to count, less any that a calculated saddle before that state turns back. Otherwise it's the collisions times the chance of its likeliest reaction that leaves its central atom there. It has a range where a product can fall back or carry that atom off, or where the whole molecule, if it ignored its neighbours, would fill most sites but leaves within a second, as the further step that uses that state up takes a second or no time. Where r²SCAN+rVV10 has a by-product leave within that second, its calculated exit is the further step, and gives no range. By our own criterion the inhibitor stays where a lone molecule takes the layer's form within 100 s at 100 Pa, and then can't return to the gas within a second. A form that loses an H to a metal, or an acidic one to a bare metallic nitride's N or a metal's adsorbed O (whose hop to the metal is assumed), stays instead unless it's over 0.2 eV uphill in free energy, with that H adsorbed or gone as H₂ at 0.1 Pa, and always where we lack the H's energy. The layer is then taken to be complete, unless heat removes one of its molecules, or takes one over the top of a scission on a metal (other than a β hydrogen's), within a second, which may only thin it, and the precursor then has no rate. Nor has it where a form that wouldn't last crosses such a top, or loses one of two fragments other than H, sooner than it returns to the gas. Otherwise, where no form stays the surface is taken to be clean, though a few molecules may still break there, and where only another form does, whose layer wasn't calculated, the precursor has no rate. A layer is full by our own cut-off on what a further molecule gains, and a missing molecule's site is as it was before the inhibitor came. Further bonds, cross-links and reactions of a molecule's leftover ligands are left out, and only a few sorts of loss were searched. A form that has given off a by-product is assumed not to return, though on a hydroxylated oxide it might, by taking a neighbouring OH's proton.", "the_inhibitor's_fate": {"Cu(111)": {"note": "These leave out its decomposition, which has no calculated rate.", "r²SCAN+rVV10": ["stays only if its by-product can't return", "doesn't stay", "doesn't stay"], "rev-vdW-DF2": ["doesn't stay", "doesn't stay", "doesn't stay"], "optB88-vdW": ["doesn't stay", "doesn't stay", "doesn't stay"]}, "HfO₂": {"r²SCAN+rVV10": ["doesn't stay", "doesn't stay", "doesn't stay"], "rev-vdW-DF2": ["doesn't stay", "doesn't stay", "doesn't stay"], "optB88-vdW": ["doesn't stay", "doesn't stay", "doesn't stay"], "HSE06-D3(BJ)": ["doesn't stay", "doesn't stay", "doesn't stay"], "ωB97M-V": ["doesn't stay", "doesn't stay", "doesn't stay"]}}, "log10_of_the_precursor's_uptake_on_Cu(111)_over_that_on_HfO₂": {"without the inhibitor": {"r²SCAN+rVV10": ["-3.0 to 0.0", "-5.5 to 0.0", "-7.2 to 0.0"], "rev-vdW-DF2": ["-8.8 to 0.0", "-10.2 to 0.0", "-11.1 to -0.1"], "optB88-vdW": ["-8.1 to 0.0", "-9.6 to 0.0", "-10.6 to 0.0"], "spread": [5.8, 4.7, 3.9]}}, "at_250_C": {"the inhibitor": "By r²SCAN+rVV10, on Cu(111) the inhibitor doesn't stay, and on HfO₂ it doesn't stay.", "without the inhibitor": "By r²SCAN+rVV10, on Cu(111) the precursor is taken up by reacting (HfCl₄ → HfCl₃* + Cl*), at about 10^-1 s⁻¹, or at about 10^4 s⁻¹ if that product, which can fall back, is used up at once. On HfO₂ the precursor binds by 2.8 eV and stays, and is assumed to be taken up at every collision, which is an upper limit, as any barrier on its way in is left out. Its calculated uptake is left undecided between the two by all 3 methods."}}, "run_times": {"about": "Measured hours of all the calculations that this pair draws on, most of which other records share. A card is a GPU.", "programs": ["dft", "dft", "PET-MAD-S 1.6.0", "dft-python", "simple-dftd3 1.7"], "r²SCAN+rVV10": {"core_hours": 1151.77}, "rev-vdW-DF2": {"core_hours": 114.28}, "optB88-vdW": {"core_hours": 145.36}, "HSE06-D3(BJ)": {"core_hours": 10.78, "card_hours": 0.05}, "ωB97M-V": {"core_hours": 25.85, "card_hours": 0.13}, "searches, and other runs": {"core_hours": 433.98, "card_hours": 0.15}}}